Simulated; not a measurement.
{"formula": "PbLuAuS3", "space_group": "Cmcm", "property": "Mössbauer parameters", "of": {"nucleus": "197Au"}, "method": {"name": "r²SCAN", "program": "dft", "known_error": "Those of linear gold(I) were 11 to 38% too small, and those of square-planar gold(III) up to 1.9 mm/s off, most of all where the measured one is near zero."}, "notes": ["Spin–orbit coupling is left out, which can move the gradients at and beside Pb, Lu and Au. In our tests it moved some heavy elements' by next to nothing, and Bi's in Bi₂Se₃ by over half.", "The line was fitted to shifts from −1.47 to +2.45 mm/s, so one outside that range may be further off.", "The remaining notes are on the crystal's structure and ground state.", "Without spin–orbit coupling, the gap in r²SCAN of a compound of Pb, Bi or Po can be far wider than the real one, as it is in PbTe and Bi₂Te₃.", "With spin–orbit coupling a gap in r²SCAN is usually too narrow, so it needn't be nearer the real one than the gap without."], "structure": {"cell": {"a": 4.016, "b": 14.26, "c": 10.255}, "sites": [["Pb", "4c", 0, 0.3079, 0.25], ["Lu", "4a", 0, 0, 0], ["Au", "4c", 0, 0.6419, 0.25], ["S", "4c", 0, 0.9447, 0.25], ["S", "8f", 0, 0.3735, 0.5253]], "relaxed_in": "r²SCAN", "starting_structure": "a calculated one from the Open Quantum Materials Database"}, "values": {"sites": {"Au": {"isomer_shift_mm_per_s": null, "quadrupole_splitting_mm_per_s": -5.22, "Vzz_1e21_V_per_m2": -49.2, "asymmetry": 0.02, "Vzz_axis": "along c (towards a neighbouring S)"}}}, "ground_state": {"method": "r²SCAN", "program": "dft", "energy_above_hull_meV_per_atom": 28, "magnetic_order": "none"}, "notes_on_the_results": {"notes": ["The parameters are for atoms at rest. Velocities are for the γ ray of 77.3 keV. The splitting has the sign of eQVzz, for the ground level's tabulated quadrupole moment Q of +547 mb (Stone, IAEA, INDC(NDS)-0833, 2021).", "At Au the isomer shift comes out as +2.52 mm/s.", "By Löwdin's projections in the DFT code, Au's d orbitals hold 9.62 electrons, and dxy + dx²−y² − (dxz + dyz)/2 − dz² is +0.22, with z along the axis of Vzz. These counts move charge from anions to cations, so they compare only between sites with like neighbours, and to about 0.03 electron. A positive imbalance makes Vzz more positive, but uneven p orbitals, which aren't counted, often outweigh it.", "The isomer shift is against a source in Pt, from the density at the nucleus by a straight line that is fitted to the measured shifts of 12 sites. It misses those by nearly a fifth of their range, so the shift isn't given as a value."]}, "run_times": {"this_property": ["r²SCAN single point with electric field gradients (12 atoms, 144 k-points): 18 s on 4 vCPUs (Intel Xeon).", "r²SCAN single point (12 atoms, 144 k-points): 47 s on 4 vCPUs (Intel Xeon).", "Together these used 4.3 vCPU-minutes."]}}